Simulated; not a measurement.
{"formula": "CdIn2S4", "space_group": "Fd-3m", "property": "Seebeck coefficient against doping and temperature", "of": {"carriers": "holes"}, "method": {"name": "Boltzmann equation at a constant relaxation time, on r²SCAN's bands with spin–orbit coupling", "program": "The DFT code and BoltzTraP2 26.3.1", "known_error": "In our only tests with gaps over 1 eV in r²SCAN, on three oxides and TiCoSb, whose gaps reach 2.2 eV, it fell short of all 14 measured coefficients, typically by a third."}, "notes": ["BoltzTraP2 interpolated the bands from 137 k-points that symmetry leaves distinct, and misses further points near the edges by about 2 meV.", "Each mass is that of one parabolic band with as many holes and the same conductivity or Seebeck coefficient.", "While one sign of carrier conducts, the coefficient depends on how the relaxation time changes with energy, and not on its length. The second set of values has scattering in proportion to the density of states, which in doped crystals missed measurements by more, nearly always falling short, and sometimes had the wrong sign.", "Doping only moves the Fermi level in the static crystal's bands, which is crude at 10²¹ per cm³. Phonon drag and polarons are left out, and whether the crystal can be so doped or so heated isn't calculated.", "The remaining notes are on the crystal's structure and ground state.", "The gap in r²SCAN is typically 20 to 30% too narrow, by our tests."], "caution": "Some of these results are doubtful; see the notes after them.", "values": {"net_doping_per_cm3": [1e+18, 1e+19, 1e+20, 1e+21], "seebeck_coefficient_microvolt_per_K": {"300 K": [736, 537, 339, 146], "600 K": [797, 599, 401, 204], "900 K": [836, 638, 440, 243]}, "seebeck_coefficient_with_scattering_by_density_of_states_microvolt_per_K": {"300 K": [698, 500, 304, 126], "600 K": [787, 589, 391, 200], "900 K": [805, 635, 438, 243]}, "conductivity_over_relaxation_time_1e18_per_ohm_m_s": {"300 K": [0.018, 0.18, 1.7, 15], "600 K": [0.012, 0.12, 1.2, 11], "900 K": [0.0099, 0.099, 0.99, 9.4]}, "fermi_level_below_the_valence_band_top_eV": {"300 K": [-0.17, -0.11, -0.05, 0.02], "600 K": [-0.39, -0.27, -0.15, -0.02], "900 K": [-0.62, -0.44, -0.26, -0.07]}, "conductivity_mass_in_electron_masses": {"300 K": [1.6, 1.6, 1.6, 1.9], "600 K": [2.3, 2.3, 2.3, 2.5], "900 K": [2.8, 2.8, 2.9, 3.0]}, "seebeck_mass_in_electron_masses": {"300 K": [6.5, 6.5, 6.5, 5.9], "600 K": [5.3, 5.3, 5.2, 5.0], "900 K": [4.7, 4.8, 4.7, 4.6]}, "highest_power_factor_over_relaxation_time_1e10_W_per_m_K2_s": {"300 K": 34, "600 K": 46, "900 K": 55}, "doping_at_that_power_factor_per_cm3": {"300 K": 6e+20, "600 K": 1e+21, "900 K": 1e+21}, "seebeck_coefficient_at_that_power_factor_microvolt_per_K": {"300 K": 184, "600 K": 204, "900 K": 243}, "gap_of_these_bands_eV": 1.77}, "structure": {"origin_choice": 2, "cell": {"a": 10.919}, "sites": [["Cd", "8a", 0.125, 0.125, 0.125], ["In", "16d", 0.5, 0.5, 0.5], ["S", "32e", 0.2595, 0.2595, 0.2595]], "relaxed_in": "r²SCAN", "starting_structure": "a measured one from the Crystallography Open Database"}, "ground_state": {"method": "r²SCAN", "program": "dft", "energy_above_hull_meV_per_atom": 0, "magnetic_order": "none"}, "notes_on_the_results": {"notes": ["The bands have a gap of 1.77 eV, against a gap of 1.76 eV without spin–orbit coupling.", "Within 0.3 eV of their top, the valence bands have maxima at a point near k = (0.58, 0.58, 0) (12 valleys), at L (4 valleys, 0.07 eV lower), at Γ (one valley, 0.11 eV lower), at Γ (one valley, 0.14 eV lower) and further off at other points. Here k is in the reciprocal axes of the conventional cell. Valleys with a barrier of under 15 meV between them count as one.", "At 900 K and light doping, the undoped crystal's own electrons and holes shrink the second set's values, which then hang on the gap.", "The highest power factor is sought among the dopings of 10¹⁷ to 10²¹ per cm³ that give the coefficient the carriers' own sign, and leave the Fermi level within 0.5 eV of the gap. At 600 and 900 K it is still rising at one of those limits.", "The remaining notes are on the crystal's structure and ground state.", "Learned potentials relaxed some other structures of this formula and put them higher, and DFT didn't calculate them, so one may still be lower."]}, "run_times": {"this_property": ["r²SCAN+SOC single point with band energies, 4 runs (14 atoms, 3×3×3 k-mesh): from 8 s (bands at 7 k-points) to 32 s (bands at 83 k-points) on 16 vCPUs (AMD EPYC), summing to 75 s.", "BoltzTraP2, band interpolation and Boltzmann transport (14 atoms, 15 bands, 137 irreducible k-points): 8 s on 4 vCPUs (AMD EPYC).", "BoltzTraP2, band interpolation and search for valleys (14 atoms, 15 bands, 137 irreducible k-points): 7 s on 4 vCPUs (Intel Xeon).", "Together these used 21 vCPU-minutes."]}}